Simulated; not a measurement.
{"formula": "La2Cu4Ge3Si", "space_group": "P-4m2", "property": "relaxed structure and formation energy", "method": {"name": "r²SCAN", "program": "dft", "known_error": "On alloys and other crystals with few anions or none in our tests, it missed measured formation enthalpies by 0.05 eV per atom and volumes by 1.5% on average. Its competing phases and elements may have used any of our builds. Put on one zero, their energies agreed within 0.13 meV per atom in nine of ten, but about one magnetic run in fifty ended in another state."}, "notes": ["A learned potential took the relaxation's first steps, and DFT finished it. No distortion of lower symmetry was looked for, except any that an order of spins or orbitals brings, so the crystal may be unstable against one.", "The hull is built from a list of measured and predicted phases of these elements, in the same method. Most of those were relaxed by a learned potential and then loosely by DFT, which in a few left the potential's cell as it was.", "In our tests the cohesive energies of 22 transition metals missed by 0.4 eV per atom on average, and a compound carries its elements' errors in proportion.", "The states at the Fermi level are averaged over about 0.1 eV.", "A label such as Cu1 counts that element's sites, in the structure's order.", "The formation energy is relative to double hcp La, fcc Cu, diamond Ge and diamond Si.", "Our list of phases has no other structure of this formula, so none was compared."], "structure": {"cell": {"a": 4.231, "c": 9.959}, "sites": [["La", "2g", 0, 0.5, 0.2499], ["Cu", "1a", 0, 0, 0], ["Cu", "1b", 0.5, 0.5, 0], ["Cu", "2g", 0, 0.5, 0.6223], ["Ge", "1c", 0.5, 0.5, 0.5], ["Ge", "2g", 0, 0.5, 0.8703], ["Si", "1d", 0, 0, 0.5]], "relaxed_in": "r²SCAN", "before_relaxation": {"source": "a calculated one from the Alexandria database", "space_group": "P-4m2", "cell": {"a": 4.242, "c": 10.057}, "sites": [["La", "2g", 0, 0.5, 0.2506], ["Cu", "1a", 0, 0, 0], ["Cu", "1b", 0.5, 0.5, 0], ["Cu", "2g", 0, 0.5, 0.6235], ["Ge", "1c", 0.5, 0.5, 0.5], ["Ge", "2g", 0, 0.5, 0.8689], ["Si", "1d", 0, 0, 0.5]]}}, "values": {"formation_energy_eV_per_atom": -0.56, "energy_above_hull_meV_per_atom": 45, "cohesive_energy_eV_per_atom": 4.53, "band_gap_eV": 0.0, "states_at_fermi_level_per_eV_per_atom": 0.35, "unenhanced_sommerfeld_coefficient_mJ_per_K2_per_mol_of_atoms": 0.81, "density_g_per_cm3": 7.25, "volume_Å3_per_atom": 17.82, "magnetic_order": "none", "dimensions_of_bonding": 3, "is_polar": false, "nearest_neighbours_Å": {"Cu–Ge": 2.44, "Cu–Si": 2.44, "La–Ge": 3.22}, "neighbours": {"La": "6 Ge (4 at 3.22 and 2 at 3.27 Å), 8 Cu (4 at 3.25 and 4 at 3.27 Å) and 2 Si at 3.27 Å [1 more Ge at 3.78 Å]", "Cu1 and Cu2": "4 Ge at 2.48 Å, 4 Cu at 2.99 Å and 4 La at 3.27 Å", "Cu3": "3 Ge (2 at 2.44 and 1 at 2.47 Å), 2 Si at 2.44 Å and 4 La at 3.25 Å", "Ge1": "4 Cu at 2.44 Å, 4 Si at 2.99 Å and 4 La at 3.27 Å", "Ge2": "5 Cu (1 at 2.47 and 4 at 2.48 Å) and 4 La at 3.22 Å [1 more La at 3.78 Å]", "Si": "4 Cu at 2.44 Å, 4 Ge at 2.99 Å and 4 La at 3.27 Å"}, "shortest_distances_of_other_pairs_Å": {"Ge–Ge": 3.95}, "lowest_mixture_of_other_formulas": [{"formula": "LaCu2Ge2", "space_group": "I4/mmm", "share_of_atoms": 0.75, "formation_energy_eV_per_atom": -0.601, "structure_is_from": "the Materials Project"}, {"formula": "LaCu2Si2", "space_group": "I4/mmm", "share_of_atoms": 0.25, "formation_energy_eV_per_atom": -0.615, "structure_is_from": "the Materials Project"}], "energy_above_that_mixture_meV_per_atom": 45}, "notes_on_the_results": {"notes": ["No lower state came from starting with parallel spins."]}, "run_times": {"relaxation_and_ground_state": ["The learned potential PET-MAD, first guess at the structure, which DFT may not use (10 atoms): 15 s on 4 vCPUs (Intel Xeon).", "r²SCAN single point, 5 runs (10 atoms): from 15 s (196 k-points, light settings) to 33 s (486 k-points) on 4 vCPUs (AMD EPYC), summing to 1.9 min.", "r²SCAN relaxation (10 atoms, 256 k-points, 5 steps): 13 s on 16 vCPUs (AMD EPYC).", "r²SCAN single point with band energies (10 atoms, 256 k-points, bands at 126 k-points): 15 s on 16 vCPUs (AMD EPYC).", "Together these used 16 vCPU-minutes."]}}